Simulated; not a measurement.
{"formula": "BaZrSi3O9", "space_group": "P-6c2", "property": "electronic permittivity and Born charges", "method": {"name": "HSE06 perturbation theory, with the ions held, on the structure from r²SCAN", "program": "dft", "known_error": "In our tests of HSE06 on 19 crystals without moments, the electronic permittivity was typically 2% from the measured one, and at worst 35% too low."}, "notes": ["The indices and the reflectance, at normal incidence, hold well below the gap and above the vibrations, and the polarisability is by Clausius and Mossotti's relation. A single permittivity is a mean over directions, and the single index and the reflectance follow from the mean electronic permittivity. The principal indices are listed lowest first, and the birefringence is their spread.", "Tensors have x along a and y in the plane of a and b, and a Born tensor is that of the atom at its site's listed position, with a row for each direction of the field. An element's sites are numbered in the structure's order.", "The structure's stability wasn't tested in HSE06.", "The remaining notes are on the crystal's structure and ground state.", "The gap in r²SCAN is typically 20 to 30% too narrow, by our tests."], "values": {"electronic_permittivity": 2.77, "refractive_index": 1.66, "principal_refractive_indices": [1.661, 1.661, 1.666], "birefringence": 0.005, "reflectance_below_the_gap": 0.062, "electronic_polarisability_Å3_per_formula_unit": 17.7, "electronic_permittivity_tensor": [[2.76, 0, 0], [0, 2.76, 0], [0, 0, 2.78]], "born_charges_e": [{"site": "Ba", "mean": 2.7, "tensor": [[2.94, 0, 0], [0, 2.94, 0], [0, 0, 2.21]]}, {"site": "Zr", "mean": 5.0, "tensor": [[4.82, 0, 0], [0, 4.82, 0], [0, 0, 5.37]]}, {"site": "Si", "mean": 3.4, "tensor": [[2.87, -0.01, 0], [0.39, 3.82, 0], [0, 0, 3.5]]}, {"site": "O1", "mean": -1.82, "tensor": [[-1.44, 0.46, 0], [0.29, -2.83, 0], [0, 0, -1.18]]}, {"site": "O2", "mean": -2.07, "tensor": [[-1.71, -0.36, 0.77], [-0.41, -2.08, 0.46], [0.83, 0.56, -2.43]]}]}, "measured": ["Measured: refractive index 1.691 (at 589 nm, greatest principal value).", "Measured: refractive index 1.6751 (bazirite, at 589 nm, in the basal plane, synthetic).", "Measured: refractive index 1.685 (bazirite, at 589 nm, along c, synthetic)."], "structure": {"cell": {"a": 6.785, "c": 10.059}, "sites": [["Ba", "2a", 0, 0, 0], ["Zr", "2c", "1/3", "2/3", 0], ["Si", "6k", 0.4436, 0.054, 0.25], ["O", "6k", 0.4213, 0.2842, 0.25], ["O", "12l", 0.0857, 0.4061, 0.117]], "relaxed_in": "r²SCAN", "starting_structure": "a calculated one from the Materials Project"}, "ground_state": {"method": "r²SCAN", "program": "dft", "energy_above_hull_meV_per_atom": 0, "magnetic_order": "none"}, "run_times": {"this_property": ["HSE06 single point (28 atoms, 18 k-points): 22 s on 16 vCPUs (AMD EPYC).", "HSE06 DFPT permittivity and Born charges with their ground state (28 atoms, 18 k-points, further k-points of its own for the field's response): 66 s on 32 vCPUs (AMD EPYC).", "Together these used 41 vCPU-minutes."]}}